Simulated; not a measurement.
{"formula": "Ag2PO4", "space_group": "Fddd", "property": "surface energy and work function", "of": {"face": "(0 1 0)", "termination": "2 O, with Ag at 0.27 Å beneath it as cut"}, "method": {"name": "r²SCAN on a slab", "program": "dft", "known_error": "In our r²SCAN tests on four faces of Fe and Ni, work functions were 0.25 to 1.0 eV too low, and Fe's mean surface energy matched measurement; other magnets' are untested."}, "notes": ["The slab was started in the crystal's magnetic order, and no other was tried at the face.", "The surface stress is rough: in our test on one face of a metal, it went from 0.8 to 1.9 N/m with the mesh and the thickness.", "The cut breaks 11.7 Ag–O (2.42 Å) bonds per nm², besides 11.7 Ag–O (2.67 Å) contacts, for the two new faces together.", "The slab is bare and stoichiometric. A learned potential (PET-OMat) chose its cut and starting positions, from which r²SCAN relaxed it. A reconstruction may have been missed, and no other thickness was tried.", "The remaining notes are on the crystal's structure and ground state.", "Without a U, r²SCAN can turn an insulating oxide or halide with moments into a metal.", "r²SCAN can give a metal moments that are too large, or that the real one lacks, and can choose the wrong order."], "structure": {"origin_choice": 2, "cell": {"a": 5.705, "b": 10.519, "c": 11.965}, "sites": [["Ag", "16f", 0.125, 0.4369, 0.125], ["P", "8a", 0.125, 0.125, 0.125], ["O", "32h", 0.0272, 0.2873, 0.4493]], "relaxed_in": "r²SCAN", "starting_structure": "a guess, made by putting other elements into another crystal's structure, and relaxing or resizing it with learned potentials", "slab": {"atoms": 28, "thickness_A": 10.5, "surface_cell": {"a": 5.7, "b": 6.63, "gamma": 64.5}}}, "values": {"surface_energy_J_per_m2": 0.45, "work_function_eV": 6.81, "tensile_surface_stress_averaged_over_directions_N_per_m": 1.3, "outer_atoms_move_out_from_slab_middle_A": {"O": -0.05}}, "ground_state": {"method": "r²SCAN", "program": "dft", "energy_above_hull_meV_per_atom": 0, "magnetic_order": "ferromagnetic"}, "run_times": {"this_property": ["The learned potential PET-OMat, first guess at the structure, which DFT may not use (14 atoms): 10 s on 4 vCPUs (Intel Xeon).", "The learned potential PET-OMat, screening and relaxations of candidate slabs, 4 runs: from 55 s (at most 96 atoms, 1 face) to 8.3 min (at most 96 atoms, 12 faces) on 16 vCPUs, summing to 14 min.", "r²SCAN relaxation in a fixed cell, 4 runs (spin-polarised, cell with vacuum): from 54 s (28 atoms, 42 k-points, 5 steps) to 6.6 min (42 atoms, 42 k-points, 7 steps) on 16 vCPUs, summing to 12 min.", "r²SCAN single point, 6 runs (spin-polarised): from 42 s (14 atoms, 1,170 k-points) to 4.9 min (42 atoms, 90 k-points, cell with vacuum) on 16 vCPUs, summing to 11 min.", "Together these used 9.8 vCPU-hours.", "These runs were for 3 cuts of its faces together."]}}